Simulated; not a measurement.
{"formula": "Cu4GaGe", "space_group": "Cmcm", "property": "relaxed structure and formation energy", "method": {"name": "r²SCAN", "program": "dft", "known_error": "On alloys and other crystals with few anions or none in our tests, it missed measured formation enthalpies by 0.05 eV per atom and volumes by 1.5% on average. Its competing phases and elements may have used any of our builds. Put on one zero, their energies agreed within 0.13 meV per atom in nine of ten, but about one magnetic run in fifty ended in another state."}, "notes": ["A learned potential took the relaxation's first steps, and DFT finished it. No distortion of lower symmetry was looked for, except any that an order of spins or orbitals brings, so the crystal may be unstable against one.", "The hull is built from a list of measured and predicted phases of these elements, in the same method. Most of those were relaxed by a learned potential and then loosely by DFT, which in a few left the potential's cell as it was.", "In our tests the cohesive energies of 22 transition metals missed by 0.4 eV per atom on average, and a compound carries its elements' errors in proportion.", "The states at the Fermi level are averaged over about 0.1 eV.", "A label such as Cu1 counts that element's sites, in the structure's order.", "The formation energy is relative to fcc Cu, α-Ga and diamond Ge.", "Our list of phases has no other structure of this formula, so none was compared."], "values": {"formation_energy_eV_per_atom": -0.001, "energy_above_hull_meV_per_atom": 71, "cohesive_energy_eV_per_atom": 3.72, "band_gap_eV": 0.0, "states_at_fermi_level_per_eV_per_atom": 0.31, "unenhanced_sommerfeld_coefficient_mJ_per_K2_per_mol_of_atoms": 0.73, "density_g_per_cm3": 8.26, "volume_Å3_per_atom": 13.28, "magnetic_order": "none", "dimensions_of_bonding": 3, "is_polar": false, "nearest_neighbours_Å": {"Cu–Ga": 2.45, "Cu–Cu": 2.5, "Cu–Ge": 2.53}, "neighbours": {"Cu1": "8 Cu (2 at 2.53 and 6 at 2.59 Å) and 4 Ge at 2.61 Å [cuboctahedron]", "Cu2": "3 Ge (2 at 2.53 and 1 at 2.68 Å), 8 Cu (4 at 2.56 and 4 at 2.59 Å) and 1 Ga at 2.59 Å [cuboctahedron]", "Cu3": "3 Ga (1 at 2.45 and 2 at 2.58 Å), 5 Cu at 2.50 to 2.59 Å and 2 Ge at 2.55 Å", "Ga": "7 Cu (2 at 2.45, 4 at 2.58 and 1 at 2.59 Å)", "Ge": "11 Cu at 2.53 to 2.68 Å"}, "shortest_distances_of_other_pairs_Å": {"Ga–Ga": 3.22, "Ga–Ge": 3.59, "Ge–Ge": 3.67}, "lowest_mixture_of_other_formulas": [{"formula": "Cu4Ga", "space_group": "Pnma", "share_of_atoms": 0.833, "formation_energy_eV_per_atom": -0.087, "structure_is_by_analogy": true}, {"formula": "Ge", "share_of_atoms": 0.167}], "energy_above_that_mixture_meV_per_atom": 71}, "structure": {"cell": {"a": 3.668, "b": 17.198, "c": 5.054}, "sites": [["Cu", "4a", 0, 0, 0], ["Cu", "4c", 0, 0.423, 0.25], ["Cu", "8f", 0, 0.1508, 0.5026], ["Ga", "4c", 0, 0.2727, 0.25], ["Ge", "4c", 0, 0.5791, 0.25]], "relaxed_in": "r²SCAN", "before_relaxation": {"source": "a calculated one from the Alexandria database", "space_group": "Cmcm", "cell": {"a": 3.72, "b": 17.371, "c": 5.138}, "sites": [["Cu", "4a", 0, 0, 0], ["Cu", "4c", 0, 0.4234, 0.25], ["Cu", "8f", 0, 0.1507, 0.5031], ["Ga", "4c", 0, 0.2724, 0.25], ["Ge", "4c", 0, 0.5787, 0.25]]}}, "notes_on_the_results": {"notes": ["No lower state came from starting with parallel spins."]}, "run_times": {"relaxation_and_ground_state": ["The learned potential PET-MAD, first guess at the structure, which DFT may not use (12 atoms): 8 s on 4 vCPUs (AMD EPYC).", "r²SCAN single point, 5 runs (12 atoms): from 19 s (200 k-points, light settings) to 44 s (560 k-points) on 4 vCPUs (Intel Xeon), summing to 2.6 min.", "r²SCAN relaxation, 2 runs (12 atoms, 4 steps): 13 s (280 k-points) and 24 s (560 k-points) on 16 vCPUs (Intel Xeon).", "r²SCAN single point with band energies (12 atoms, 336 k-points, bands at 239 k-points): 29 s on 16 vCPUs (Intel Xeon).", "Together these used 28 vCPU-minutes."]}}